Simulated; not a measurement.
{"material": "amorphous Sb₃₁Ge₈Te₃₁Se₃₀", "family": "selector and phase-change alloys", "design": {"base": "Te", "second": "Ge", "second_percent": 8, "third": "Se", "third_percent": 30, "fourth": "Sb", "fourth_percent": 31}, "nominal_atomic_percent": {"Ge": 8.0, "Sb": 31.0, "Se": 30.0, "Te": 31.0}, "method": "One cell of this glass, which learned potentials quenched from the melt and DFT then relaxed. One cell's values scatter about the glass's. The melts were cooled under a load, which was chosen to bring six trial glasses near their measured densities. So fast a quench leaves more disorder than a real glass has, and the composition may really crystallise or unmix. VASP then calculated the cells in r²SCAN+rVV10 at one k-point, without spin. A cell counts as relaxed if no force is over 0.15 eV/Å. A learned potential proposes how the ions follow a strain or a field, and directions in which it slides are pinned. That can leave one cell's modulus a fifth too high. The moduli are Voigt's averages, an upper bound. Neighbours are counted within 0.4 Å of the sum of their covalent radii but not across four-membered rings, and their means are over the atoms. The mean bond length averages each kind of bond's median. The formation energy is from the elements' crystals and molecules, whose runs had their own cutoff and k-meshes, with no correction. The electrons' responses are plain r²SCAN's. The spectrum is of independent electrons on a finer mesh, with the empty bands raised by HSE06's shift. Tauc's line is fitted where α is 100,000 to 400,000 per cm. The index is at 1550 nm, from that spectrum alone. The index leaves out the defects' absorption, below the Tauc gap or under 0.25 eV in r²SCAN. A nearly gapless cell's index can be a fifth from the others'.", "check_against_measurements": {"summary": "Against measurements on chalcogenide films and glasses, this method's mean error, and its root-mean-square error in a change, were: density 3% low and 4% (32 cases, and 1 with no value); Young's modulus 14% low and 20% (32 cases); index 7% high and 11% (18 cases); dielectric constant κ 4% high and 24% (8 cases, and 2 with no value); Tauc gap 22% low and 29% (27 cases). Over amorphous materials of all sorts, they were 1% high and 2% for 50 bond lengths, and 1% high and 13% for 53 coordination numbers. Between like materials the Tauc gap did no better than predicting no change. There were too few cases to judge dielectric constant κ. No formation energy or thermal conductivity was compared.", "properties": {"density": {"bar": "met", "least_change_taken_as_resolved": "10%"}, "Young's modulus": {"bar": "missed, with an error in a change of 20%, against a bar of 13% and 44% for predicting no change", "least_change_taken_as_resolved": "22%"}, "refractive index": {"bar": "missed, with an error in a change of 11%, against a bar of 3.5% and 22% for predicting no change", "least_change_taken_as_resolved": "13%"}, "mean bond length": {"bar": "missed, with an error in a change of 2.7% among films, against a bar of 2% and 22% for predicting no change", "least_change_taken_as_resolved": "4%"}, "mean coordination number": {"bar": "missed, with an error in a change of 13% (15% among films), against a bar of 10% and 69% for predicting no change", "least_change_taken_as_resolved": "17%"}}, "failed": {"Tauc gap, between like materials": "an error in a change of 29%, against a bar of 9% and 24% for predicting no change"}}, "atoms_in_the_cell": {"Ge": 8, "Sb": 32, "Se": 31, "Te": 32}, "density_g_per_cm3": 5.292, "youngs_modulus_gpa": 16.269, "mean_coordination": 2.777, "mean_bond_length_angstrom": 2.735, "formation_energy_ev_per_atom": -0.096, "bulk_modulus_gpa": 14.414, "shear_modulus_gpa": 6.2, "failures": [], "structure_from_the_learned_potential": {"cubic_cell_side_angstrom": 14.955, "positions_angstrom": {"Ge": [[5.004, 8.88, 8.151], [10.439, 7.736, 2.316], [11.51, 7.664, 10.913], [2.739, 14.67, 2.118], [0.154, 6.48, 12.161], [2.385, 11.304, 3.369], [13.79, 2.802, 1.622], [8.666, 3.594, 7.514]], "Sb": [[13.511, 10.637, 3.755], [0.268, 2.008, 4.626], [3.375, 14.54, 6.038], [1.462, 11.089, 11.373], [10.283, 3.971, 1.037], [5.086, 1.046, 9.255], [6.99, 3.165, 12.573], [1.396, 2.103, 7.878], [3.613, 4.483, 11.74], [1.468, 6.217, 8.568], [12.654, 2.785, 10.075], [6.922, 0.527, 0.478], [9.683, 11.805, 5.461], [2.004, 9.341, 6.16], [14.638, 14.35, 11.025], [14.579, 13.908, 0.592], [10.609, 0.652, 13.94], [13.241, 7.542, 6.179], [10.138, 11.276, 1.363], [8.002, 14.832, 7.105], [6.539, 9.997, 0.567], [0.594, 6.13, 0.626], [12.408, 2.574, 7.176], [8.286, 8.18, 9.421], [5.841, 7.141, 3.127], [9.137, 6.754, 5.545], [11.358, 11.012, 10.128], [4.191, 12.663, 13.861], [8.446, 12.062, 13.332], [3.948, 3.522, 1.013], [6.468, 3.574, 4.841], [5.27, 12.174, 6.452]], "Se": [[5.694, 10.566, 13.062], [6.318, 13.234, 8.582], [12.246, 9.993, 5.897], [3.804, 9.571, 4.048], [5.356, 1.32, 6.615], [11.265, 8.749, 8.743], [13.267, 6.025, 10.658], [0.629, 14.556, 3.186], [7.868, 5.442, 3.476], [7.539, 12.566, 0.918], [3.201, 13.011, 11.481], [12.792, 4.874, 1.131], [3.447, 10.672, 8.249], [12.144, 9.523, 12.196], [10.99, 12.544, 14.123], [14.601, 7.979, 13.889], [0.303, 2.69, 10.194], [8.847, 9.561, 14.363], [12.83, 1.876, 3.601], [10.276, 3.3, 13.507], [1.04, 3.409, 2.202], [6.804, 5.031, 7.016], [13.546, 1.328, 14.695], [9.413, 6.739, 11.44], [11.266, 6.282, 4.023], [14.273, 0.559, 6.893], [5.725, 8.317, 10.302], [2.649, 14.736, 8.596], [2.008, 14.713, 14.78], [6.037, 5.464, 11.825], [4.07, 12.78, 2.641]], "Te": [[10.588, 13.506, 7.528], [3.434, 6.275, 14.55], [11.514, 12.924, 3.558], [7.985, 0.093, 12.733], [14.42, 4.404, 6.418], [3.835, 5.142, 3.415], [3.904, 3.705, 8.992], [9.486, 0.63, 1.679], [8.56, 10.859, 10.358], [0.149, 7.913, 4.117], [6.965, 9.357, 6.582], [4.525, 1.35, 2.93], [11.937, 0.063, 10.684], [4.502, 1.75, 12.693], [9.092, 2.31, 5.265], [12.356, 9.265, 1.439], [9.686, 6.571, 0.11], [14.266, 12.268, 12.947], [7.402, 13.398, 4.595], [2.951, 10.233, 14.539], [1.048, 12.06, 5.503], [8.224, 2.027, 9.537], [14.917, 8.614, 8.324], [6.84, 3.479, 0.555], [6.155, 6.935, 0.286], [8.574, 9.201, 3.357], [14.863, 12.18, 9.216], [0.813, 10.886, 1.294], [0.592, 4.251, 13.455], [2.443, 7.308, 11.028], [3.712, 6.883, 6.938], [10.637, 5.249, 7.769]]}}, "structure_relaxed_by_dft": {"cubic_cell_side_angstrom": 15.116, "positions_angstrom": {"Ge": [[5.195, 9.064, 8.299], [10.666, 7.9, 2.26], [11.679, 7.664, 10.767], [2.66, 14.84, 2.144], [14.985, 6.323, 12.077], [2.587, 11.442, 3.424], [13.844, 2.666, 1.7], [8.852, 3.665, 7.54]], "Sb": [[13.81, 10.737, 3.792], [0.213, 1.811, 4.685], [3.416, 14.604, 6.072], [1.505, 11.281, 11.496], [10.241, 4.131, 1.043], [4.903, 1.056, 9.212], [6.764, 3.316, 12.933], [1.179, 2.102, 7.962], [3.296, 4.559, 12.215], [1.563, 6.387, 8.595], [12.383, 2.532, 10.039], [7.203, 0.481, 0.684], [9.829, 12.189, 5.501], [2.225, 9.471, 6.222], [14.768, 14.576, 11.388], [14.637, 13.898, 0.671], [10.695, 0.808, 14.077], [13.576, 7.741, 6.298], [10.453, 11.518, 1.44], [8.046, 0.086, 7.168], [6.753, 10.053, 0.65], [0.424, 5.843, 0.293], [12.384, 2.233, 7.111], [8.379, 8.368, 9.573], [5.929, 7.343, 3.129], [9.321, 7.002, 5.468], [11.653, 10.968, 9.829], [4.285, 12.753, 14.108], [8.7, 12.294, 13.605], [3.984, 3.63, 1.054], [6.506, 3.763, 4.933], [5.421, 12.381, 6.564]], "Se": [[5.97, 10.799, 13.318], [6.391, 13.555, 8.685], [12.387, 10.031, 5.806], [4.105, 9.815, 4.165], [5.271, 1.424, 6.65], [11.294, 8.643, 8.572], [13.356, 5.978, 10.349], [0.578, 14.504, 3.226], [7.988, 5.585, 3.591], [7.95, 12.854, 0.987], [3.299, 13.151, 11.728], [12.795, 4.688, 1.153], [3.616, 10.84, 8.34], [12.578, 9.56, 11.869], [11.264, 12.831, 14.412], [14.403, 7.726, 13.856], [15.031, 2.468, 10.243], [9.139, 9.789, 14.626], [12.927, 1.706, 3.658], [10.257, 3.425, 13.674], [0.948, 3.156, 2.217], [6.852, 4.963, 7.23], [13.59, 1.147, 14.93], [9.609, 6.901, 11.555], [11.449, 6.462, 4.012], [14.26, 0.333, 6.867], [5.875, 8.61, 10.495], [2.725, 14.764, 8.64], [1.904, 14.72, 14.984], [5.763, 5.484, 11.943], [4.146, 13.042, 2.659]], "Te": [[10.632, 13.953, 7.539], [3.099, 6.36, 14.707], [11.913, 13.077, 3.663], [7.92, 0.192, 13.069], [14.459, 4.131, 6.565], [3.964, 5.321, 3.46], [3.388, 3.651, 9.252], [9.824, 0.843, 1.699], [8.901, 11.037, 10.439], [0.319, 8.024, 4.223], [7.207, 9.532, 6.741], [4.271, 1.476, 3.074], [12.015, 14.934, 10.91], [4.297, 1.918, 13.29], [9.105, 2.374, 5.247], [12.645, 9.445, 1.413], [10.068, 6.791, 15.109], [14.437, 12.296, 13.125], [7.512, 13.647, 4.636], [3.131, 10.284, 14.801], [1.227, 12.161, 5.586], [8.672, 2.036, 9.532], [0.122, 8.911, 8.356], [6.849, 3.639, 0.715], [6.262, 7.276, 0.37], [8.82, 9.336, 3.452], [0.078, 12.561, 9.402], [1.002, 10.856, 1.372], [0.116, 3.994, 13.227], [2.235, 7.281, 11.201], [3.933, 7.007, 7.139], [10.872, 5.228, 7.59]]}}, "run_times": ["melt and quench on a learned NEP in LAMMPS, and an anneal on PET-MAD-S 1.6, 6 runs (97 to 103 atoms): 712 to 796 s each on 4 vCPUs (Intel Xeon).", "r²SCAN+rVV10 relaxation in VASP, 6 runs (97 to 103 atoms): 433 to 1,764 s each on 16 vCPUs (AMD EPYC, Intel Xeon).", "r²SCAN response to a field in VASP, 3 runs (97 to 103 atoms): 1,430 to 3,193 s each on 16 vCPUs (AMD EPYC, Intel Xeon).", "r²SCAN+rVV10 force constants in VASP, 3 runs (97 to 103 atoms): 511 to 898 s each on 16 vCPUs (AMD EPYC, Intel Xeon).", "r²SCAN+rVV10 elastic constants in VASP, 6 runs (97 to 103 atoms): 953 to 1,574 s each on 16 vCPUs (AMD EPYC, Intel Xeon).", "HSE06 levels in VASP, 4 runs (97 to 103 atoms): 169 to 323 s each on 16 vCPUs (AMD EPYC, Intel Xeon).", "r²SCAN optical spectrum in VASP, 4 runs (97 to 103 atoms): 345 to 745 s each on 16 vCPUs (Intel Xeon).", "r²SCAN response to a field in VASP, with no result: 137 s on 16 vCPUs (AMD EPYC)."]}